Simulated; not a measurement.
{"material": "amorphous Ni₄₄Pt₃₁B₁₈P₇", "nominal_atomic_percent": {"B": 18.0, "Ni": 44.0, "P": 7.0, "Pt": 31.0}, "how_its_cells_were_made": "The learned potential PET-MAD-S 1.6 cooled 6 melts of about 100 atoms (starting temperature 3700 to 4100 K) at 100 to 110 K/ps, with its pressure corrected to DFT's, to 45% of their starting temperature, and then to 300 K in a few ps. VASP, in r²SCAN at one k-point, without spin, then relaxed each glass's atoms and volume at 0 K. So fast a quench leaves more disorder than a real glass has, and the composition may really crystallise or unmix.", "cell": "Number 6 of 6. One cell's values scatter about the glass's.", "atoms_in_the_cell": {"B": 19, "Ni": 45, "P": 7, "Pt": 32}, "structure": {"method": "A learned potential's quench, relaxed in r²SCAN by VASP.", "cubic_cell_side_angstrom": 10.648, "positions_angstrom": {"B": [[3.68, 1.05, 7.74], [9.96, 5.95, 7.52], [6.55, 6.32, 5.18], [2.48, 0.56, 9.95], [1.82, 8.3, 0.98], [7.41, 7.58, 0.11], [9.76, 8.81, 6.17], [2.45, 5.88, 2.55], [5.22, 8.65, 2.36], [3.99, 9.89, 7.45], [1.25, 2.68, 3.12], [10.24, 6.52, 3.79], [10.63, 8.8, 9.0], [0.95, 3.65, 0.07], [6.87, 8.41, 7.47], [7.4, 0.86, 0.74], [4.08, 3.33, 9.38], [4.42, 5.92, 10.64], [2.38, 4.17, 5.57]], "Ni": [[4.46, 8.17, 8.37], [3.37, 0.25, 5.85], [7.75, 8.04, 5.69], [3.93, 1.81, 0.17], [3.01, 4.2, 3.54], [9.48, 0.62, 1.33], [4.31, 5.71, 1.95], [6.87, 9.29, 3.57], [0.87, 10.39, 5.77], [0.5, 6.83, 8.92], [9.05, 7.86, 7.87], [6.22, 1.76, 9.95], [0.02, 8.59, 4.12], [7.45, 2.95, 1.18], [3.18, 8.38, 6.29], [3.14, 4.07, 0.44], [10.01, 6.87, 5.75], [7.59, 0.88, 2.74], [2.09, 10.64, 7.97], [7.28, 3.05, 3.75], [1.25, 4.35, 1.94], [8.24, 5.9, 4.3], [9.28, 4.5, 6.16], [0.75, 6.89, 2.08], [2.12, 8.75, 9.56], [10.0, 10.19, 7.69], [7.81, 9.41, 1.15], [3.01, 1.75, 2.71], [10.06, 2.13, 4.99], [9.58, 5.22, 2.41], [6.81, 4.38, 5.95], [0.16, 9.24, 1.51], [0.88, 8.4, 7.18], [4.23, 10.45, 9.38], [3.1, 7.89, 2.47], [5.47, 4.19, 10.58], [5.83, 5.09, 3.77], [1.21, 1.96, 1.13], [6.08, 6.49, 9.74], [7.91, 5.46, 0.39], [3.99, 5.41, 8.75], [5.88, 3.79, 8.21], [6.78, 0.96, 5.19], [7.66, 10.21, 7.36], [9.06, 7.61, 2.55]], "P": [[2.16, 9.25, 4.47], [7.48, 3.62, 9.73], [9.08, 9.76, 2.93], [8.13, 2.65, 5.68], [5.55, 1.29, 3.4], [2.62, 7.08, 8.17], [7.49, 4.82, 2.45]], "Pt": [[8.29, 2.24, 7.89], [5.04, 7.52, 4.3], [10.57, 4.11, 8.38], [9.76, 2.74, 2.64], [6.65, 7.09, 2.02], [2.36, 6.45, 0.1], [5.67, 1.23, 7.48], [0.33, 1.76, 7.25], [10.47, 5.36, 0.13], [8.1, 5.39, 8.35], [4.89, 2.81, 5.0], [6.03, 6.54, 7.18], [1.98, 2.2, 5.09], [4.06, 5.38, 5.7], [3.53, 3.11, 7.28], [0.41, 0.0, 10.0], [2.6, 10.25, 1.15], [1.47, 5.63, 6.82], [1.94, 6.87, 4.44], [5.5, 0.0, 1.21], [9.45, 7.84, 10.54], [5.02, 3.16, 2.18], [5.58, 9.47, 6.05], [4.1, 10.11, 3.52], [1.96, 2.53, 9.32], [8.43, 0.29, 9.69], [0.75, 0.42, 3.25], [9.65, 2.66, 10.43], [8.97, 10.42, 5.13], [6.62, 9.04, 9.44], [0.46, 4.54, 4.43], [4.54, 8.11, 0.39]]}}, "density": {"method": "The volume that VASP's r²SCAN gave after the learned potential's quench.", "known_error": "Against 31 measured amorphous metals it was 3% high on average, and its root-mean-square error in a change was 9%.", "g_per_cm3": 12.8}, "resistivity": {"method": "Calculated by the Kubo–Greenwood formula, in r²SCAN without spin, by our plane-wave PAW DFT code, at 500 eV on a shifted 3×3×3 mesh. The formula's delta function is broadened to a half-width of 0.1 eV at 1/e of its height. The conductivity is averaged over the axes. The structure is VASP's relaxed one, with no thermal motion, so the temperature enters only by the Fermi function. Spin–orbit coupling, localisation beyond the cell, and a real sample's impurities, voids and surfaces are left out.", "known_error": "It narrowly missed our bar on 93 measured amorphous metals with under 40% of Mn, Fe and Co. It was about 10% low on average, and the root-mean-square error of the logarithm was 26% (32% among films), against 53% for one constant. By a split made afterwards, the 71 that are based on transition metals give 21% against 28%, with 83% of clearly different pairs in the right order, where our bar is 85%. All ten that measure over 300 µΩ cm came out at 0.4 to 0.7 of that. Only one of the 93 held nitrogen, and none was a boride or phosphide of an early transition metal.", "cautions": ["Some of these results are doubtful; see the notes after them."], "at_300_k_microohm_cm": 119.0, "at_other_broadenings_microohm_cm": {"0.05 eV": 118.0, "0.2 eV": 127.0, "0.4 eV": 135.0}, "notes_on_the_results": {"cautions": ["In this cell, the program found no broadening at which the conductivity is level at 300 K.", "Among the checked alloys that were calculated at 100 to 200 µΩ cm, one constant did as well as this method (22%), so a small difference from another such alloy may not be real."]}}, "density_of_states": {"method": "Our sums over the same levels, in r²SCAN without spin, by our plane-wave PAW DFT code, each broadened by exp(−x²/s²) with s = 0.15 eV, and counting both spins.", "known_error": "It wasn't checked against measurements. A measured Sommerfeld coefficient is larger than the bare one, by the electrons' coupling to vibrations and spins.", "at_the_fermi_level_per_ev_and_atom": 0.55}, "run_times": ["r²SCAN ground state and Kubo–Greenwood sums in our DFT code (103 atoms): 214 s on 16 vCPUs (AMD EPYC)."]}